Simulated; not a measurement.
{"formula": "RhGa3", "space_group": "P4_2/mnm", "property": "cell", "units": {"volume": "Å³ per atom", "a": "Å", "c": "Å"}, "notes": ["A calculated cell leaves out zero-point and thermal expansion, unless its method names them.", "The starting structure is a calculated one from the Materials Project, with 16 atoms in the primitive cell.", "A method without structure_from relaxed the crystal itself. Its time sums all of its runs on this crystal, with any search of magnetic orders. A method with structure_from starts from that ground state, whose runs its time leaves out, and so does one with relaxed_again_from, which then relaxes the crystal by its own method. Runs on elements and free atoms, which many crystals share, are mostly left out too. Machines differ, so like runs' times can differ severalfold. K-points are counted before symmetry."], "calculated": {"learned potentials": [{"method": "MACE-MPA-0 (a learned potential that was trained on PBE), at its own relaxed structure and not DFT's", "program": "UPET 0.3.1; MACE 0.3.16; ASE 3.30", "calculation": "a look by learned potentials", "values": {"volume": 17.89}, "vCPU_hours": 0.73, "longest_run": "The learned potentials MACE-MPA-0, PET-MAD, PET-OMat and PET-OMATPES, relaxation in each (108 atoms): 77 s on 4 vCPUs (AMD EPYC)", "time_is_shared_with": ["PET-MAD", "PET-OMATPES", "PET-OMat"]}, {"method": "PET-MAD (a learned potential that was trained on r²SCAN), at its own relaxed structure and not DFT's", "program": "UPET 0.3.1; MACE 0.3.16; ASE 3.30", "calculation": "a look by learned potentials", "values": {"volume": 17.43}, "vCPU_hours": 0.73, "longest_run": "The learned potentials MACE-MPA-0, PET-MAD, PET-OMat and PET-OMATPES, relaxation in each (108 atoms): 77 s on 4 vCPUs (AMD EPYC)", "time_is_shared_with": ["PET-OMATPES", "PET-OMat", "MACE-MPA-0"]}, {"method": "PET-OMat (a learned potential that was trained on PBE), at its own relaxed structure and not DFT's", "program": "UPET 0.3.1; MACE 0.3.16; ASE 3.30", "calculation": "a look by learned potentials", "values": {"volume": 18.18}, "vCPU_hours": 0.73, "longest_run": "The learned potentials MACE-MPA-0, PET-MAD, PET-OMat and PET-OMATPES, relaxation in each (108 atoms): 77 s on 4 vCPUs (AMD EPYC)", "time_is_shared_with": ["PET-MAD", "PET-OMATPES", "MACE-MPA-0"]}, {"method": "PET-OMATPES (a learned potential that was trained on r²SCAN), at its own relaxed structure and not DFT's", "program": "UPET 0.3.1; MACE 0.3.16; ASE 3.30", "calculation": "a look by learned potentials", "values": {"volume": 17.3}, "vCPU_hours": 0.73, "longest_run": "The learned potentials MACE-MPA-0, PET-MAD, PET-OMat and PET-OMATPES, relaxation in each (108 atoms): 77 s on 4 vCPUs (AMD EPYC)", "time_is_shared_with": ["PET-MAD", "PET-OMat", "MACE-MPA-0"]}], "the local density approximation": [{"method": "LDA", "program": "our DFT code", "values": {"volume": 16.62, "a": 6.402, "c": 6.49}, "vCPU_hours": 0.32, "longest_run": "Our DFT code, LDA single point with band energies (16 atoms, 180 k-points, bands at 284 k-points): 25 s on 16 vCPUs (Intel Xeon)"}], "GGAs": [{"method": "AM05", "program": "VASP 6.6.1", "values": {"volume": 17.04, "a": 6.46, "c": 6.535}}, {"method": "BLYP", "program": "our DFT code", "values": {"volume": 19.27, "a": 6.667, "c": 6.936}, "vCPU_hours": 0.74, "longest_run": "Our DFT code, BLYP single point with band energies (16 atoms, 150 k-points, bands at 98 k-points): 38 s on 16 vCPUs (AMD EPYC)"}, {"method": "PBE", "program": "VASP 6.6.1", "values": {"volume": 17.92, "a": 6.552, "c": 6.68}}, {"method": "PBE", "program": "our DFT code", "values": {"volume": 17.89, "a": 6.548, "c": 6.675}, "vCPU_hours": 0.22, "longest_run": "Our DFT code, PBE single point with band energies (16 atoms, 150 k-points, bands at 271 k-points): 23 s on 16 vCPUs (Intel Xeon)"}, {"method": "PBEsol", "program": "our DFT code", "values": {"volume": 17.07, "a": 6.462, "c": 6.542}, "vCPU_hours": 0.41, "longest_run": "Our DFT code, PBEsol single point with band energies (16 atoms, 180 k-points, bands at 271 k-points): 61 s on 16 vCPUs (AMD EPYC)"}, {"method": "PBEsol", "program": "VASP 6.6.1", "values": {"volume": 17.11, "a": 6.468, "c": 6.545}}, {"method": "revPBE", "program": "our DFT code", "values": {"volume": 18.22, "a": 6.584, "c": 6.725}, "vCPU_hours": 0.25, "longest_run": "Our DFT code, revPBE single point with band energies (16 atoms, 150 k-points, bands at 251 k-points): 28 s on 16 vCPUs (Intel Xeon)"}, {"method": "RPBE", "program": "our DFT code", "values": {"volume": 18.35, "a": 6.598, "c": 6.745}, "vCPU_hours": 0.32, "longest_run": "Our DFT code, RPBE single point with band energies (16 atoms, 150 k-points, bands at 98 k-points): 29 s on 16 vCPUs (Intel Xeon)"}], "GGAs with dispersion forces": [{"method": "BEEF-vdW", "program": "VASP 6.6.1", "values": {"volume": 18.36, "a": 6.605, "c": 6.735}}, {"method": "optB86b-vdW", "program": "VASP 6.6.1", "values": {"volume": 17.57, "a": 6.513, "c": 6.628}}, {"method": "optB88-vdW", "program": "VASP 6.6.1", "values": {"volume": 18.01, "a": 6.554, "c": 6.708}}, {"method": "PBE+D3", "program": "our DFT code", "values": {"volume": 17.25, "a": 6.498, "c": 6.536}, "vCPU_hours": 0.21, "longest_run": "Our DFT code, PBE+D3 single point with band energies (16 atoms, 180 k-points, bands at 271 k-points): 22 s on 16 vCPUs (Intel Xeon)"}, {"method": "rev-vdW-DF2", "program": "VASP 6.6.1", "values": {"volume": 17.68, "a": 6.524, "c": 6.647}}, {"method": "revPBE+D3", "program": "our DFT code", "values": {"volume": 17.01, "a": 6.488, "c": 6.466}, "vCPU_hours": 0.35, "longest_run": "Our DFT code, revPBE+D3 single point with band energies (16 atoms, 180 k-points, bands at 271 k-points): 49 s on 16 vCPUs (Intel Xeon)"}, {"method": "rVV10", "program": "VASP 6.6.1", "values": {"volume": 18.51, "a": 6.612, "c": 6.774}}, {"method": "vdW-DF-cx", "program": "VASP 6.6.1", "values": {"volume": 17.29, "a": 6.484, "c": 6.579}}, {"method": "vdW-DF2", "program": "VASP 6.6.1", "values": {"volume": 20.49, "a": 6.791, "c": 7.11}}, {"method": "vdW-DF3-opt2", "program": "VASP 6.6.1", "values": {"volume": 17.62, "a": 6.517, "c": 6.638}}], "meta-GGAs": [{"method": "LAK", "program": "VASP 6.6.1", "values": {"volume": 18.23, "a": 6.555, "c": 6.789}}, {"method": "MS2", "program": "VASP 6.6.1", "values": {"volume": 17.11, "a": 6.461, "c": 6.557}}, {"method": "OFR2", "program": "VASP 6.6.1", "values": {"volume": 17.02, "a": 6.452, "c": 6.542}}, {"method": "revTPSS", "program": "VASP 6.6.1", "values": {"volume": 17.04, "a": 6.471, "c": 6.511}}, {"method": "r²SCAN", "program": "our DFT code", "values": {"volume": 17.28, "a": 6.482, "c": 6.58}, "vCPU_hours": 0.46, "longest_run": "Our DFT code, r²SCAN single point (16 atoms, 320 k-points): 70 s on 4 vCPUs (Intel Xeon)"}, {"method": "r²SCAN", "program": "VASP 6.6.1", "values": {"volume": 17.31, "a": 6.482, "c": 6.593}}, {"method": "r²SCAN", "program": "ABINIT 10.8.3", "values": {"volume": 17.33, "a": 6.487, "c": 6.588}}, {"method": "r²SCAN+D3", "program": "our DFT code", "values": {"volume": 17.01, "a": 6.463, "c": 6.513}, "vCPU_hours": 0.49, "longest_run": "Our DFT code, r²SCAN+D3 single point with band energies (16 atoms, 180 k-points, bands at 271 k-points): 55 s on 16 vCPUs (Intel Xeon)"}, {"method": "r²SCAN+D4", "program": "our DFT code", "values": {"volume": 17.03, "a": 6.465, "c": 6.52}, "vCPU_hours": 0.51, "longest_run": "Our DFT code, r²SCAN+D4 relaxation (16 atoms, 128 k-points, 9 steps): 50 s on 16 vCPUs (AMD EPYC)"}, {"method": "r²SCAN+rVV10", "program": "our DFT code", "values": {"volume": 17.08, "a": 6.468, "c": 6.532}, "vCPU_hours": 0.72, "longest_run": "Our DFT code, r²SCAN+rVV10 single point with band energies (16 atoms, 180 k-points, bands at 271 k-points): 51 s on 16 vCPUs (Intel Xeon)"}, {"method": "r²SCAN-L", "program": "VASP 6.6.1", "values": {"volume": 18.0, "a": 6.54, "c": 6.733}}, {"method": "SCAN", "program": "VASP 6.6.1", "values": {"volume": 17.06, "a": 6.444, "c": 6.574}}], "hybrid functionals": [{"method": "B3LYP", "program": "our DFT code", "values": {"volume": 18.27, "a": 6.568, "c": 6.776}, "vCPU_hours": 7.0, "longest_run": "Our DFT code, B3LYP relaxation (16 atoms, 54 k-points, 6 steps): 12 min on 16 vCPUs (Intel Xeon)"}, {"method": "HSE06", "program": "our DFT code", "values": {"volume": 17.27, "a": 6.483, "c": 6.577}, "vCPU_hours": 6.5, "longest_run": "Our DFT code, HSE06 relaxation (16 atoms, 54 k-points, 6 steps): 7.3 min on 16 vCPUs (Intel Xeon)"}, {"method": "HSE06", "program": "VASP 6.6.1", "values": {"volume": 17.34, "a": 6.486, "c": 6.594}}, {"method": "HSE06+D3", "program": "our DFT code", "values": {"volume": 16.55, "a": 6.423, "c": 6.419}, "vCPU_hours": 6.2, "longest_run": "Our DFT code, HSE06+D3 relaxation (16 atoms, 54 k-points, 5 steps): 8.5 min on 16 vCPUs (Intel Xeon)"}, {"method": "HSEsol", "program": "our DFT code", "values": {"volume": 16.8, "a": 6.427, "c": 6.509}, "vCPU_hours": 5.4, "longest_run": "Our DFT code, HSEsol relaxation (16 atoms, 54 k-points, 7 steps): 6.9 min on 16 vCPUs (AMD EPYC)"}, {"method": "PBE0", "program": "our DFT code", "values": {"volume": 17.21, "a": 6.481, "c": 6.558}, "vCPU_hours": 6.0, "longest_run": "Our DFT code, PBE0 single point (16 atoms, 54 k-points, spin-polarised): 4.7 min on 32 vCPUs (AMD EPYC)"}, {"method": "r²SCAN0", "program": "our DFT code", "values": {"volume": 16.89, "a": 6.449, "c": 6.498}, "vCPU_hours": 8.0, "longest_run": "Our DFT code, r²SCAN0 relaxation (16 atoms, 54 k-points, 6 steps): 12 min on 16 vCPUs (Intel Xeon)"}, {"method": "r²SCANh", "program": "our DFT code", "values": {"volume": 17.1, "a": 6.47, "c": 6.536}, "vCPU_hours": 5.7, "longest_run": "Our DFT code, r²SCANh relaxation (16 atoms, 54 k-points, 6 steps): 7.8 min on 16 vCPUs (Intel Xeon)"}]}}